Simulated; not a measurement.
{"formula": "NaTa3O8", "space_group": "Ibam", "property": "point defect", "of": {"defect": "Mn on Ta's site", "site": ["Ta", "8j", 0.2395, 0.2628, 0]}, "method": {"name": "r²SCAN supercell at one k-point, searched from several starting structures in PBEsol, relaxed in VASP, given its energies by single points in our DFT code, corrected for its size, and set against HSE06's band edges", "program": "VASP 6.6.1 for the supercells' structures, with our DFT code for their energies, our DFT code for the band edges and the permittivity, and pydefect 0.10.1 for the correction", "known_error": "Twenty-nine levels of Ti to Cu, nearly all in tetrahedral semiconductors, were 0.2 eV from measured ones on average, but both in gaps of over 3.5 eV were 0.8 too high; formation energies were 0.5 eV off for Schottky and Frenkel pairs, nearly all in halides, and a like calculation of neutral oxygen vacancies was 0.8 eV off. All those tests but the oxygen vacancies' had VASP's energies for the supercells, and not our DFT code's. The cells weren't relaxed again in our DFT code, which would usually change the energies only slightly. A capture's relaxation and emission peak are more sensitive to that."}, "notes": ["The remaining notes are on the crystal's structure and ground state.", "A real form can lie above another if it is made at high pressure or temperature. DFT can also misrank two forms, as r²SCAN puts rutile above anatase, and hcp Co above bcc.", "In a wide-gap oxide of Ti, V, Nb, Ta, Mo or W, the gap in r²SCAN is typically 0 to 15% below the measured edge of absorption, by our tests."], "caution": "Some of these results are doubtful; see the notes after them.", "structure": {"cell": {"a": 7.244, "b": 10.411, "c": 7.024}, "sites": [["Na", "4a", 0, 0, 0.25], ["Ta", "4b", 0.5, 0, 0.25], ["Ta", "8j", 0.2395, 0.2628, 0], ["O", "8j", 0.0112, 0.8272, 0], ["O", "8j", 0.115, 0.4298, 0], ["O", "16k", 0.1947, 0.358, 0.2968]], "relaxed_in": "r²SCAN", "starting_structure": "a measured one from the Crystallography Open Database"}, "values": {"host_band_gap_eV": 4.23, "stable_charges": [2, 1, 0, -1, -2, -3], "transition_levels": [{"charges": "+2/+1", "above_valence_band_eV": 0.56, "below_conduction_band_eV": 3.67}, {"charges": "+1/0", "above_valence_band_eV": 0.86, "below_conduction_band_eV": 3.38}, {"charges": "0/-1", "above_valence_band_eV": 1.29, "below_conduction_band_eV": 2.94}, {"charges": "-1/-2", "above_valence_band_eV": 2.57, "below_conduction_band_eV": 1.66}, {"charges": "-2/-3", "above_valence_band_eV": 3.65, "below_conduction_band_eV": 0.58}], "formation_energy_with_fermi_level_at_valence_band_top_eV": {"+2": 0.94, "+1": 1.51, "0": 2.37, "-1": 3.66, "-2": 6.23, "-3": 9.89}, "formation_energy_with_fermi_level_in_mid_gap_eV": 1.54, "growth_for_these_energies": {"favours_the_defect": "most", "chemical_potentials_from_elements_at_0_K_eV": {"Mn": -3.83, "Ta": -8.07}, "in_equilibrium_with": ["the phases into which the crystal would decompose, in its place", "O₂ gas at 1000 K and 1 bar", "solid Ta₂O₅ (structure by analogy)", "solid MnO₂ from the Materials Project"]}, "unpaired_electrons": {"+2": 2, "+1": null, "0": 2, "-1": 3, "-2": 4, "-3": 5}, "capture_of_a_carrier": {"charge_before": -2, "captures": "hole", "zero_phonon_line_eV": 2.57, "relaxation_energy_eV": 0.96, "mean_phonon_energy_meV": 61, "huang_rhys_factor": 15.7, "classical_barrier_to_nonradiative_capture_eV": 0.68, "emission_peak_if_radiative_eV": 1.61, "emission_width_at_300_K_eV": 0.63}}, "ground_state": {"method": "r²SCAN", "program": "our DFT code", "energy_above_hull_meV_per_atom": 8, "magnetic_order": "none"}, "notes_on_the_results": {"notes": ["Charges from +2 to −4 were calculated, in a supercell of 96 atoms whose images lie 10.1 Å apart. There, at one mean-value k-point, away from Γ, VASP relaxed 46 defect structures with PBEsol, and then, with r²SCAN, the best at each charge that the defect held. A relaxation stops, often at its first step in the second functional, once it is predicted to gain under 4 meV more in the first or 8 meV in the second, and that gain is counted. One that runs out of steps may have up to 50 meV left. The size correction (after Kumagai and Oba) uses a static permittivity of 22 to 74 by axis. Of two sites it is on the one that is lowest at a charge of +2, by 1.11 eV in PBEsol. Its other charges were started only there, and on another site its levels may differ.", "Aligned by the mean electrostatic potential, HSE06's valence-band top lies 0.71 eV below r²SCAN's, and its conduction-band bottom 0.33 eV above r²SCAN's, whose gap is 3.20 eV with the supercell's settings. These values leave out spin–orbit coupling, which hardly changes the ground state's gap. Unless it is said below, a deep level stays put while those edges move, so its depth changes by that edge's shift.", "The formation energies and levels are from single points in our DFT code with r²SCAN, at the same k-point, on the structures that VASP relaxed: the perfect cell's and the defect's at charges of +2, +1, 0, −1, −2, −3 and −4. The elements' energies are our DFT code's too, as the chemical potentials are. The structures, the spins, the orbitals that decide which states count and the relaxation that follows a capture are VASP's. So are r²SCAN's own gap and band edges above, and the energy by which the perfect crystal traps a carrier, which therefore compares only roughly with the energies here.", "At a charge of +2, with two unpaired electrons and 49% of the atoms' spin on one Mn, it has 6 O at 1.72 to 2.11 Å, where Ta had 7 O at 1.93 to 2.33 Å (of which 1 O is now 3.03 Å away), and lies 0.4 Å off the site. At a charge of +1, with one unpaired electron and 71% of the atoms' spin on one Mn, it has 5 O at 1.69 to 2.16 Å, where Ta had 7 O at 1.93 to 2.33 Å (of which 2 O are now 2.68 to 2.77 Å away). At a charge of 0, with two unpaired electrons and 89% of the atoms' spin on one Mn, it has 5 O at 1.72 to 2.06 Å, where Ta had 7 O at 1.93 to 2.33 Å (of which 2 O are now 2.66 to 2.75 Å away). At a charge of −1, with three unpaired electrons and 94% of the atoms' spin on one Mn, it has 6 O at 1.82 to 2.16 Å, where Ta had 7 O at 1.93 to 2.33 Å (of which 1 O is now 2.86 Å away). At a charge of −2, with four unpaired electrons and 94% of the atoms' spin on one Mn, it has 5 O at 1.90 to 2.00 Å, where Ta had 7 O at 1.93 to 2.33 Å (of which 2 O are now 2.56 to 2.60 Å away).", "These energies put the crystal 6 meV per atom above its competing phases of other formulas, which is within the functional's error, so it is taken as level with them, which narrows the chemical potentials' range or fixes them.", "At a charge of −2 the defect can capture a hole from the valence-band top, which frees 2.57 eV. The atoms then move, by 3.3 amu^½ Å in mass-weighted distance, and give 0.96 eV to phonons, so the emission peaks at 1.61 eV. Of that relaxation, 0.27 eV is the correction for the cell's size, mostly for the ions' polarisation beyond it. The motion and its forces are only those within the cell. By the forces that set off that motion, the phonons' mean energy is 61 meV, and so the Huang–Rhys factor is 16. That makes the band 0.57 eV wide at half its height in the cold, and 0.63 eV at 300 K. The two states' parabolas cross 0.68 eV up, which is the classical barrier to capture without light. Any error in HSE06's gap passes into these energies. Stiff modes rule the phonons' mean energy, so the Huang–Rhys factor is a lower bound. This isn't the light of a transition within Mn's own d or f shells, which wasn't calculated. The hole is taken from its band's edge, though by this method it first traps itself in this crystal, by 0.47 eV, which would lower the zero-phonon line by as much. In our tests in GaN, this method's emission peaks were 0.15 to 0.9 eV too low.", "Where Mn has a partly filled d or f shell, its levels are less sure, since r²SCAN misplaces such a shell. The spin isn't settled, since with three unpaired electrons the charge of +1 lies only about 0.04 eV higher than with one.", "With the Fermi level at the valence-band top, the formation energy is 17.65 eV at a charge of −4. By these runs that charge is never stable, and in a larger cell the defect may not keep it.", "O₂ is taken as no richer than at 1000 K and 1 bar, and all else is at 0 K. With the Fermi level less than 1.12 eV below the conduction-band bottom its energy is below zero, so it would form until it had pushed the Fermi level back.", "The level (+2/+1) lies inside r²SCAN's own valence band, and would leave the gap if it moved with that edge to HSE06's. By this method, the last hole at a charge of +2 is bound hardly more deeply, if at all, than one that traps itself in the perfect crystal, which gains 0.47 eV with its self-interaction avoided. So it may belong or pass to the host, and that charge may not be stable. Its structure at a charge of −3 isn't described here, and may differ by bonds that are broken or made. Only the nearest neighbours are listed, so longer bonds may be left out. In such a compound of Ta, HSE06's gap may be too wide as well as too narrow, and the levels' depths err with it. The edges' error also passes into the formation energies of charged states, and of those with a shallow or localised carrier.", "The remaining notes are on the crystal's structure and ground state.", "The crystal lies 8 meV per atom above another structure of this formula, one built by analogy with a form of LiTa₃O₈, in space group C2/c."]}, "run_times": {"this_property": ["Our DFT code, r²SCAN single point, 9 runs: from 17 s (24 atoms, 48 k-points) to 91 s (96 atoms, 1 k-point) on 4 vCPUs (Intel Xeon), summing to 10 min.", "Our DFT code, HSE06 single point with band energies (24 atoms, 3×3×3 k-mesh, bands at 3 k-points): 69 s on 16 vCPUs (Intel Xeon).", "Our DFT code, r²SCAN single point with band energies (24 atoms, 4×4×4 k-mesh, bands at 4 k-points): 18 s on 4 vCPUs (Intel Xeon).", "Our DFT code, r²SCAN DFPT Γ-point phonons, permittivity and Born charges with their ground state (24 atoms, 48 k-points, further k-points of its own for the field's response): 2.7 min on 4 vCPUs (Intel Xeon 6975P-C).", "pydefect, finite-size charge corrections, 50 runs: 2 to 5 s each on 4 vCPUs, summing to 2.1 min.", "Its runs, timed or not, include those on the perfect crystal, and any on an element, but not those behind its hull of competing phases."]}}